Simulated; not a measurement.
{"formula": "Fe4OF6", "space_group": "P4_2/nmc", "property": "magnetic ground state among collinear orders", "method": {"name": "r²SCAN+U (U = 2.5 eV on Fe)", "program": "dft", "known_error": "On oxides and halides with a U in our tests, it told rightly whether a magnet has a net moment or is an antiferromagnet in 158 of 184, missed measured ordered moments by 0.3 μB on average, and gave an order to 10 of 11 that really have none. Its competing phases and elements may have used any of our builds. Put on one zero, their energies agreed within 0.13 meV per atom in nine of ten, but about one magnetic run in fifty ended in another state."}, "notes": ["The moments are spins alone, and a site's is that within a sphere whose radius is about 0.4 of its atom's shortest bond.", "In our tests on five chlorides and bromides, the gap in r²SCAN with a U was up to 1.5 eV too narrow. We have tested no fluoride, whose gap may be several eV too narrow."], "caution": "Some of these results are doubtful; see the notes after them.", "structure": {"origin_choice": 2, "cell": {"a": 6.985, "c": 5.1}, "sites": [["Fe", "8g", 0.25, 0.0012, 0.0493], ["O", "2a", 0.75, 0.25, 0.75], ["F", "4d", 0.25, 0.25, 0.309], ["F", "8f", 0.5434, 0.4566, 0.25]], "relaxed_in": "r²SCAN+U (U = 2.5 eV on Fe)", "starting_structure": "a calculated one from the Materials Project"}, "values": {"magnetic_order": "antiferromagnetic", "kind_of_order_is_decided_in_this_method": true, "net_moment_μB_per_formula_unit": 0.0, "site_moments_μB": {"Fe": [3.45, -3.45]}, "list_of_orders": [{"order": "spins opposed in half of the Fe–Fe pairs at 3.23 Å, none at 3.47 Å, 6/7 at 3.54 Å, half at 3.94 Å and none at 5.11 Å", "energy_meV_per_magnetic_atom": -21}, {"order": "spins opposed in half of the Fe–Fe pairs at 3.23 Å, all at 3.47 Å, 5/7 at 3.54 Å, half at 3.94 Å and all at 5.11 Å", "energy_meV_per_magnetic_atom": -20}, {"order": "the ground state's order (spins opposed in half of the Fe–Fe pairs at 3.23 Å, all at 3.47 Å, 5/7 at 3.54 Å, half at 3.94 Å and none at 5.11 Å)", "energy_meV_per_magnetic_atom": -20}, {"order": "spins opposed in half of the Fe–Fe pairs at 3.23 Å, all at 3.47 Å, 4/7 at 3.54 Å, half at 3.94 Å and none at 5.11 Å", "energy_meV_per_magnetic_atom": -19.7}, {"order": "spins opposed in all of the Fe–Fe pairs at 3.23 Å, all at 3.47 Å, 3/7 at 3.54 Å, all at 3.94 Å and none at 5.11 Å", "energy_meV_per_magnetic_atom": -11.8}, {"order": "parallel spins", "energy_meV_per_magnetic_atom": 0}]}, "ground_state": {"method": "r²SCAN+U", "program": "dft", "energy_above_hull_meV_per_atom": 64}, "notes_on_the_results": {"notes": ["By their coarse meshes of k-points, the list's energies can be several meV off.", "Started from a learned potential's guess instead, DFT relaxes the crystal into another form, with space group P4_2/nmc and 11.76 Å³ per atom, which is 23 meV per atom lower, and which the energy above the hull doesn't count. That form is antiferromagnetic, with moments of up to 3.37 μB within atomic spheres.", "The lowest calculated mixture of competing phases rests on the fitted energy of Fe, with which that metal's compounds are usually off by 0.1 eV for each of its atoms, and seldom by over 0.3. Alloys and other metal-rich compounds of Fe are left out in r²SCAN+U, and one of them might lower the mixture.", "Spins are opposed in half of the Fe–Fe pairs at 3.22 Å and in all at 3.48 Å. The spins form alternating (110) layers, 2.5 Å apart.", "No state is clearly lower than this one, of those found from 33 collinear starts. The list's distances and energies, per Fe, are from rougher runs with fewer k-points, on the structure relaxed from parallel spins. With the two compared states relaxed and with the full k-points, this state lies 21 meV per Fe below parallel spins. The list leaves out further states, from −19.2 up.", "The electrons with a U may settle in several states, and this is the lowest that a search found in this cell."]}}